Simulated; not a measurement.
{"step": "Hf(N(CH3)2)2(NH)* → Hf(HN(CH3)2)(N(CH3)2)N*", "face": "HfN(100)", "about": "Part of a network of reactions for the thermal atomic layer deposition of HfN on itself. The slab was cut from the crystal at rev-vdW-DF2's lattice (a = 4.529 Å), and is 6.9 Å thick, with its lowest 50% of atoms held and Hf and N outermost. In rev-vdW-DF2 it had the lowest surface energy of 6 endings with the film's own formula, of 6 low-index faces that aren't polar, each in its smallest cell. In rev-vdW-DF2's tests of this slab with Cl, CO and an adatom, a finer k-mesh than the energies' moved an energy of adsorption by up to 0.02 eV (1.1%), a wider cell (where the site was the same) by 0.01 eV (0.6%), and more held layers by 0.07 eV (3.0%), where the percentages are of those energies' mean size. Its low work function can bring the program's warning of density in the vacuum, but 7.5 Å more vacuum moved the energies of NH₃, NH₂ and Br by at most 0.001 eV (0.1% of their binding). Vibrations are taken on a rigid slab, so by the reduced mass the stretch of a bond to one of its N, other than H's, can be a quarter or more too low.", "method": "Plane-wave PAW DFT in our DFT code. rev-vdW-DF2 made the structures and vibrations, from starts that learned potentials proposed, and r²SCAN+rVV10, optB88-vdW and RPBE are single points on those structures. optB88-vdW is close kin to rev-vdW-DF2, so their agreement shows little, and RPBE has no dispersion, so it binds large fragments too weakly. A star marks what is adsorbed. Each fragment is alone in its cell on a clean face, where a film that grows is crowded and rough. Energies are electronic, with no zero-point energy unless they say so. The slab is Hf40N40, with its lowest 40 atoms held, in a cell of 1.03 nm² by 27.5 Å, with a dipole correction. Its k-mesh is 2×2 shifted for structures and 3×3 for energies, which are extrapolated from a Gaussian smearing of 0.2 eV. Each energy had a search for lower electronic states. rev-vdW-DF2's also tested for a magnet, and the other methods have spin only where it found one. Wavenumbers are with the slab held still, so by the reduced mass the stretch of a bond to one of its atoms is too low, by up to about half where that atom is much the lighter. Reactants and products are each at their lowest found, and apart, from runs that aren't among those timed here. Atoms count as bonded within 1.22 times the sum of their covalent radii plus 0.1 Å, and hollows of different stacking aren't told apart.", "search": "The learned potential PET-MAD began 18 scans and 40 guesses with the bonds half made, and refined the lowest, which it also tried at 24 other places. Another learned potential climbed from 32 copies of the lowest tops. DFT tried 4 of the lowest paths, and a lower one may exist. Moves between sites and conformers are taken to be faster than the step. One calculator jumped between all these structures, which is the likely cause of any warning on its trajectory's energy.", "known_errors": ["Against 15 barriers of small molecules on Ru, Rh, Ir and NiAl, derived from measurements (three are those of functionals that match molecular beams, one of them RPBE), the mean absolute error was 0.41 eV (46% of the mean size) in rev-vdW-DF2, 0.50 (55%) in r²SCAN+rVV10, 0.35 (39%) in optB88-vdW and 0.16 (18%) in RPBE. On average rev-vdW-DF2 put the 7 from the gas 0.56 eV (77%) too low, the 5 splittings on the surface 0.29 eV (31%) too low and the 3 recombinations 0.28 eV (22%) too high. In rev-vdW-DF2, 29 differences between them of over 0.2 eV (0.87 on average) were 58% off, and 86% had the right sign. So rev-vdW-DF2 missed our pass mark (0.2 eV and 25%, with differences under 50% off and 85% right in sign). RPBE met it. Trends between faces are barely tested. No measured case had a halogen, a precursor or a large ligand, or was on Mo or a silicide.", "In all 26 whole reactions that were checked against tabulated enthalpies (of metal halides, carbonyls and RuO₄), all four methods put the way from the gaseous precursor to the film too far uphill, by a mean 1.6 to 1.9 eV a molecule (47% to 57% of the mean size). Their spread doesn't show this error, and how it's shared among the steps is unknown.", "A random 162 steps were searched again on PET-MAD alone, about three times as hard and from another seed. In rev-vdW-DF2 its top was over 0.1 eV lower (about 14% of a typical barrier) in 24, and that much higher in 11. Only 10 of the lower ones were converged saddles that lead to the products, and those were at most 0.5 eV lower.", "As a test of the program alone, VASP made r²SCAN+rVV10 single points on the same structures for 1099 steps of smaller fragments without spin. Its barriers differed from our DFT code's by a mean 0.004 eV (0.6% of their mean size), and by at most 0.03."], "outcome": "The top is a saddle that was converged on DFT's forces, with a negative curvature along its mode. DFT relaxations from its two sides gave the structures before and after it. Those could stop at 0.05 eV/Å, so either may be a shelf and no true minimum.", "top_above_the_reactants_eV": {"rev-vdW-DF2": 1.86, "r²SCAN+rVV10": 2.05, "optB88-vdW": 1.92, "RPBE": 1.35, "range": "0.70 eV, 39% of their mean size (0.19 eV without RPBE)"}, "reaction_energy_eV": {"rev-vdW-DF2": 1.19, "r²SCAN+rVV10": 1.36, "optB88-vdW": 1.21, "RPBE": 0.64, "range": "0.72 eV, 65% of their mean size (0.17 eV without RPBE)", "signs": "agree"}, "rates": {"about": "By transition-state theory, at kT/h over the highest in free energy of the top and the two sides, with no tunnelling, diffusion or count of equivalent paths. Where two fragments meet, a constant is per site, and is to be multiplied by both coverages. The adsorbate's atoms vibrate harmonically on a rigid slab, with imaginary modes and those under 50 cm⁻¹ raised to that, which understates the entropy of what is loosely bound.", "°C": [200, 300, 400], "forward": {"rev-vdW-DF2_zero_point_change_to_the_top_eV": -0.08, "rev-vdW-DF2_prefactor_over_the_top_at_300_°C_per_s": "7.0e+13", "log10_rate_constant_per_s": {"rev-vdW-DF2": [-5.2, -1.8, 0.5], "r²SCAN+rVV10": [-7.2, -3.5, -0.9], "optB88-vdW": [-5.8, -2.4, 0.1], "RPBE": [0.3, 2.7, 4.3], "range": [7.5, 6.2, 5.2], "range_without_RPBE": [2.0, 1.7, 1.4]}}, "backward": {"rev-vdW-DF2_zero_point_change_to_the_top_eV": -0.17, "rev-vdW-DF2_prefactor_over_the_top_at_300_°C_per_s": "6.1e+12", "log10_rate_constant_per_s": {"rev-vdW-DF2": [7.4, 8.4, 9.1], "r²SCAN+rVV10": [7.2, 8.2, 8.9], "optB88-vdW": [7.0, 8.0, 8.8], "RPBE": [6.9, 8.0, 8.8], "range": [0.5, 0.4, 0.3], "range_without_RPBE": [0.4, 0.4, 0.3]}}}, "in_rev-vdW-DF2": {"apart": {"Hf(N(CH3)2)2(NH)*": "Hf to 4 Hf and 1 N; N to 1 Hf (×3)", "Hf(HN(CH3)2)(N(CH3)2)N*": "Hf to 4 Hf and 1 N; N to 1 Hf (×2)"}, "along_the_path": {"before": {"eV_against_the_top_on_the_structures_mesh": -1.64, "parting_N20–H21_Å": 1.02, "forming_N6–H21_Å": 3.74, "bonded": "Hf to 4 Hf and 1 N; N to 1 Hf (×2)"}, "top": {"eV_against_the_top_on_the_structures_mesh": 0.0, "parting_N20–H21_Å": 1.36, "forming_N6–H21_Å": 1.34, "bonded": "Hf to 4 Hf and 1 N; N to 1 Hf (×2)"}, "after": {"eV_against_the_top_on_the_structures_mesh": -0.67, "parting_N20–H21_Å": 3.12, "forming_N6–H21_Å": 1.03, "bonded": "Hf to 4 Hf and 1 N; N to 1 Hf (×2)"}}, "at_the_top": {"bonds_to_the_slab_Å": {"Hf1–N(s)": [2.21], "Hf1–Hf(s)": [3.05, 3.18, 3.3, 3.3], "N15–Hf(s)": [2.34], "N20–Hf(s)": [2.02]}, "own_bonds_Å": {"Hf1–N6": 2.24, "C2–N6": 1.46, "N6–C7": 1.46, "Hf1–N15": 2.21, "C11–N15": 1.47, "N15–C16": 1.47, "Hf1–N20": 1.96, "Hf1–H21": 2.05, "N6–H21": 1.34}, "bader_charge_e": -0.57, "bader_charges_e": {"Hf1": 1.71, "C2": 0.34, "N6": -1.17, "C7": 0.34, "C11": 0.3, "N15": -1.21, "C16": 0.29, "N20": -1.45}, "work_function_eV": {"clean": 2.87, "with_it": 2.8}, "d_band_centre_of_the_bonded_atoms_when_clean_eV": 1.44, "largest_move_of_a_slab_atom_Å": 0.32, "wavenumbers_cm-1": "1490i 48 65 68 82 97 105 119 136 149 175 182 221 226 239 251 261 273 274 297 386 466 478 615 694 897 929 1025 1037 1060 1064 1100 1111 1121 1127 1202 1225 1326 1370 1387 1393 1407 1414 1420 1425 1429 1437 1445 1450 1462 1671 2784 2816 2856 2863 2877 2886 2897 2905 2951 2961 2967 3024", "structure_Å": "Hf1 0.00 0.00 2.22; C2 -0.44 -0.37 5.37; H3 0.46 -0.98 5.14; H4 -1.07 -0.97 6.05; H5 -0.10 0.52 5.93; N6 -1.14 -0.02 4.15; C7 -2.38 0.70 4.41; H8 -2.90 0.90 3.46; H9 -3.06 0.12 5.07; H10 -2.19 1.68 4.90; C11 2.16 -2.25 2.88; H12 3.16 -2.68 2.63; H13 2.10 -2.22 3.99; H14 1.37 -2.91 2.51; N15 2.02 -0.91 2.30; C16 3.01 -0.01 2.92; H17 4.04 -0.31 2.64; H18 2.95 -0.06 4.02; H19 2.85 1.03 2.59; N20 -1.01 -1.68 2.17; H21 -1.32 -1.08 3.35; Hf(s) -2.08 1.16 -0.06; Hf(s) -1.09 -1.98 0.17; Hf(s) 2.05 -0.92 -0.04; Hf(s) 0.98 2.19 -0.04; N(s) -0.02 0.05 0.02"}}, "run_times": ["a search for a fragment's poses with the learned potential PET-MAD (101 atoms): 556 s on 16 vCPUs (AMD EPYC).", "a search for a step's saddles with the learned potential PET-MAD (101 atoms): 498 s on 16 vCPUs (Intel Xeon).", "rev-vdW-DF2 search for a saddle and its ends in our DFT code, with the learned potential PET-MAD choosing the steps, 2 runs (101 atoms): 1,130 to 2,525 s each on 16 vCPUs (Intel Xeon).", "rev-vdW-DF2 relaxation of a slab in our DFT code (80 atoms): 41 s on 16 vCPUs (AMD EPYC).", "rev-vdW-DF2 single point on a slab in our DFT code, with a search for lower electronic states, 3 runs (80 to 101 atoms): 36 to 778 s each on 16 vCPUs (AMD EPYC).", "r²SCAN+rVV10 single point on a slab in our DFT code, with a search for lower electronic states, 2 runs (80 to 101 atoms): 328 to 446 s each on 16 vCPUs (Intel Xeon).", "optB88-vdW single point on a slab in our DFT code, with a search for lower electronic states, 2 runs (80 to 101 atoms): 99 to 165 s each on 16 vCPUs (Intel Xeon).", "RPBE single point on a slab in our DFT code, with a search for lower electronic states, 2 runs (80 to 101 atoms): 116 to 244 s each on 16 vCPUs (Intel Xeon).", "searches for saddles and their ends with a learned potential, and not DFT (101 atoms): 29 s on one shared H100.", "rev-vdW-DF2 force constants of an adsorbate by finite differences in our DFT code, 4 runs (101 atoms): 810 to 3,778 s each on 16 vCPUs (Intel Xeon)."]}